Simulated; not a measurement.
{"formula": "V8Co", "space_group": "I4/mmm", "property": "magnetic ground state among collinear orders", "method": {"name": "r²SCAN", "program": "dft", "known_error": "On metals of V to Ni other than oxides and halides in our tests, it told rightly whether a magnet has a net moment or is an antiferromagnet in 82 of 96, made strong magnets' net moments 14% too large on average, and gave moments to 13 of 22 that have no magnetic order. Its competing phases and elements may have used any of our builds. Put on one zero, their energies agreed within 0.13 meV per atom in nine of ten, but about one magnetic run in fifty ended in another state."}, "notes": ["The moments are spins alone, and a site's is that within a sphere whose radius is about 0.4 of its atom's shortest bond.", "A label such as V1 counts that element's sites, in the structure's order.", "Moments that are too large can reverse the polarisation's sign, as they do in iron.", "r²SCAN puts the magnetic metals Cr, Fe and Co too low in energy beside many of their compounds, so one that has been made can seem unstable, most of all where that element is among its competing phases.", "In our tests r²SCAN made most magnetic metals' net moments too large, a few by over half. A weak moment can be several times too large, and even a large one may not be real."], "caution": "Some of these results are doubtful; see the notes after them.", "values": {"magnetic_order": "ferrimagnetic", "kind_of_order_is_decided_in_this_method": true, "net_moment_μB_per_formula_unit": 0.49, "magnetisation_T": 0.05, "site_moments_μB": {"V1": 0.21, "V2": 0.08, "Co": -1.08}, "spin_polarisation_at_fermi_level_percent": -14, "list_of_orders": [{"order": "parallel spins on Co with V1 opposed", "energy_meV_per_magnetic_atom": 0}, {"order": "spins opposed in none of the Co–Co pairs at 2.98 Å and all at 6.41 Å", "energy_meV_per_magnetic_atom": 25}, {"order": "spins opposed in all of the Co–Co pairs at 2.98 Å and half at 6.41 Å (0.7 μB on Co)", "energy_meV_per_magnetic_atom": 63}, {"order": "no moments", "energy_meV_per_magnetic_atom": 82}]}, "structure": {"cell": {"a": 8.797, "c": 2.989}, "sites": [["V", "8h", 0.3349, 0.3349, 0], ["V", "8i", 0.3315, 0, 0], ["Co", "2a", 0, 0, 0]], "relaxed_in": "r²SCAN", "starting_structure": "a calculated one from the Alexandria database"}, "ground_state": {"method": "r²SCAN", "program": "dft", "energy_above_hull_meV_per_atom": 4}, "notes_on_the_results": {"notes": ["By their coarse meshes of k-points, the list's energies can be several meV off.", "The polarisation is averaged over about 0.1 eV, and is negative since it favours the minority spin.", "The largest moments, on Co, are outweighed by an opposed spin that is spread over the other atoms and between them.", "This is the lowest state found from 55 collinear starts. The list's distances and energies, per Co, are from rougher runs with fewer k-points, on the structure relaxed from parallel spins. With the two compared states relaxed and with the full k-points, the best other state whose large spins aren't parallel lies 21 meV per Co higher."]}}